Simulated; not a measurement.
{"formula": "Rb3Pm3ThSe8", "space_group": "R-3m", "property": "effective masses", "method": {"name": "r²SCAN+rVV10 without spin–orbit coupling or phonons, as the bare bands' conductivity masses, averaged over each edge's carriers at 300 K", "program": "Our DFT code and BoltzTraP2 26.3.1", "known_error": "We have no test on the bands of thorium, whose masses depend strongly on the functional."}, "notes": ["A carrier's mass is the harmonic mean over directions.", "The distance to the next band is the least at one k-point, among the states within 0.1 eV of the edge.", "Real 4f levels, which are left out, can lie within the gap, and then take the place of a band edge.", "Spin–orbit coupling splits a degenerate valence top, and can make the holes' density-of-states mass lighter.", "In reality an actinide's 5f bands are much changed by spin–orbit coupling and by correlation, which are left out, so the figures for any edge that is made of them are only a rough guide.", "The remaining notes are on the crystal's structure and ground state.", "Pm is calculated as trivalent, with its 4f electrons held in the core, so their moment and levels are left out. Its PAW file is pslibrary's, regenerated with an added f projector that was set by agreement with VASP.", "The gap in r²SCAN+rVV10 is usually too narrow, but the 4f levels that are left out, above all Pr's and Tb's, can really lie inside a wide gap, and make the real one narrower still.", "With spin–orbit coupling a gap in r²SCAN+rVV10 is usually too narrow, so it needn't be nearer the real one than the gap without.", "The ground state's values with spin–orbit coupling are our DFT code's without it, plus the changes that VASP finds in r²SCAN, since our DFT code can't add it with our PAW files that hold 4f electrons in the core."], "caution": "The crystal's structure or ground state is in some doubt; see the notes after the results.", "structure": {"cell": {"a": 8.568, "c": 24.002}, "sites": [["Rb", "9d", 0.5, 0, 0.5], ["Pm", "9e", 0.5, 0, 0], ["Th", "3a", 0, 0, 0], ["Se", "6c", 0, 0, 0.2664], ["Se", "18h", 0.1651, 0.8349, 0.0662]], "relaxed_in": "r²SCAN+rVV10", "starting_structure": "a calculated one from the Alexandria database"}, "values": {"electron_mass_mₑ": 0.68, "electron_masses_by_direction_mₑ": {"in the ab plane": 0.61, "along c": 0.88}, "electron_density_of_states_mass_mₑ": 0.64, "effective_density_of_conduction_states_at_300_K_per_cm3": 1.3e+19, "conduction_bottom_at": "Γ", "distance_to_the_next_conduction_band_eV": 0.15, "hole_mass_mₑ": 0.99, "hole_masses_by_direction_mₑ": {"in the ab plane": 0.69, "along c": 8.0}, "hole_density_of_states_mass_mₑ": 2.1, "effective_density_of_valence_states_at_300_K_per_cm3": 7.5e+19, "valence_top_at": "Γ", "distance_to_the_next_valence_band_eV": 0.0}, "ground_state": {"method": "r²SCAN+rVV10", "program": "our DFT code", "energy_above_hull_meV_per_atom": 18, "magnetic_order_without_4f_moments": "none"}, "notes_on_the_results": {"notes": ["Two bands meet at the valence top, to within 5 meV.", "The remaining notes are on the crystal's structure and ground state.", "The ground state's band edges weren't searched for again with spin–orbit coupling, so its gap with that may be too wide."]}, "run_times": {"this_property": ["Our DFT code, r²SCAN+rVV10 single point with band energies, 6 runs (15 atoms, 25 k-points): from 9 s (bands at 17 k-points) to 62 s (bands at 320 k-points) on 16 vCPUs (Intel Xeon), summing to 3.6 min.", "BoltzTraP2, band interpolation and Boltzmann transport (15 atoms, 8 bands, 472 irreducible k-points): 9 s on 4 vCPUs (AMD EPYC).", "Together these used 58 vCPU-minutes."]}}